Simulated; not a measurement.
{"formula": "Ca3Fe2O5Cl2", "space_group": "I4/mmm", "property": "surface energy and band edges", "of": {"face": "(1 0 1)", "termination": "half a plane of Ca, with O at 0.35 Å beneath it as cut"}, "method": {"name": "r²SCAN+U+rVV10 (U = 2.5 eV on Fe) on a slab", "program": "dft"}, "notes": ["The cut leaves half of one plane on each side, and a face that ends in a whole plane can have very different values.", "The cut breaks 17.9 Ca–O (2.40 to 2.88 Å), 8.9 Ca–Cl (2.96 Å) and 4.5 Fe–O (1.95 Å) bonds per nm², for the two new faces together.", "With a U, the d or f electrons at a face may have several states, and no other was sought.", "The slab is bare and stoichiometric. A learned potential (PET-OMat) chose its cut and starting positions, from which r²SCAN+U+rVV10 relaxed it, with its middle held.", "The remaining notes are on the crystal's structure and ground state.", "In our tests on oxides, the gap in r²SCAN with a U missed measured ones by 0.5 eV on average, and was about as often too wide as too narrow.", "r²SCAN+U+rVV10 can choose the wrong magnetic order, or give one to a crystal that really has none."], "caution": "Some of these results are doubtful; see the notes after them.", "values": {"surface_energy_J_per_m2": null, "ionisation_energy_eV": null, "electron_affinity_eV": null}, "structure": {"cell": {"a": 3.859, "c": 22.872}, "sites": [["Ca", "2a", 0, 0, 0], ["Ca", "4e", 0, 0, 0.1554], ["Fe", "4e", 0, 0, 0.4179], ["O", "2b", 0, 0, 0.5], ["O", "8g", 0, 0.5, 0.0932], ["Cl", "4e", 0, 0, 0.2948]], "relaxed_in": "r²SCAN+U+rVV10 (U = 2.5 eV on Fe)", "starting_structure": "a calculated one from the Materials Project", "slab": {"atoms": 120, "thickness_A": 19.0, "surface_cell": {"a": 7.72, "b": 11.76, "gamma": 99.4}}}, "ground_state": {"method": "r²SCAN+U+rVV10", "program": "dft", "energy_above_hull_meV_per_atom": 16, "magnetic_order": "antiferromagnetic"}, "notes_on_the_results": {"notes": ["More than 3.5 Å below the face, neighbouring atoms move 0.6 Å against each other as the slab relaxes, so it may no longer be a piece of this crystal. So its figures are unreliable, and none is given as a value."], "on_the_method": {"known_error": "None applies, since it gives no value."}}, "run_times": {"this_property": ["The learned potential PET-OMat, first guess at the structure, which DFT may not use (24 atoms): 9 s on 4 vCPUs (Intel Xeon).", "The learned potential PET-OMat, screening and relaxations of candidate slabs, 5 runs: from 3.5 min (at most 96 atoms, 1 face) to 12 min (at most 96 atoms, 10 faces) on 16 vCPUs (AMD EPYC), summing to 30 min.", "r²SCAN+U+rVV10 single point, 14 runs (spin-polarised): from 20 s (24 atoms, 42 k-points) to 3.8 min (144 atoms, 6 k-points, cell with vacuum) on 16 vCPUs (AMD EPYC), summing to 23 min.", "r²SCAN+U+rVV10 relaxation in a fixed cell, 8 runs (6 k-points, spin-polarised, cell with vacuum): from 91 s (72 atoms, 6 steps) to 11 min (120 atoms, 15 steps) on 16 vCPUs (AMD EPYC), summing to 37 min.", "r²SCAN+U+rVV10 single point with band energies, 4 runs (6 k-points, bands at 17 k-points, spin-polarised, cell with vacuum): from 5.6 min (120 atoms) to 9.5 min (144 atoms) on 16 vCPUs (AMD EPYC), summing to 29 min.", "r²SCAN+U+rVV10 single point with band energies (24 atoms, 20 k-points, bands at 1 k-point, spin-polarised): 32 s on 4 vCPUs (AMD EPYC).", "HSE06 single point with band energies (24 atoms, 20 k-points, bands at 9 k-points, spin-polarised): 75 s on 16 vCPUs (AMD EPYC).", "HSE06 single point, 2 runs (2 k-points, spin-polarised, cell with vacuum): 2.9 min (72 atoms) and 5.3 min (96 atoms) on 16 vCPUs (AMD EPYC).", "Together these used 34 vCPU-hours.", "These runs were for 4 cuts of its faces together."]}}